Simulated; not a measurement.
{"series": "Ions by the loss of H from SiHClₙBr, in the gas", "what_changes": "the number of Cl ligands, n", "about": "These values are gathered from the members' own records, and the series may have further members that aren't given here. A pair of members is compared in the methods that have both. The methods disagree on it if two put it in opposite orders, each by more than any stated margin, and it's otherwise too close to tell if one is within that margin. Signs are counted likewise. A percentage is null where the mean size is within the margin. Agreement between methods doesn't show that they're right.", "quantities": [{"quantity": "the threshold at 0 K of dissociative attachment, with the electron on what is lost, in eV", "methods_and_checks": ["A threshold is the least energy that an electron has to bring for the parts at rest, with no barrier or resonance calculated, and a negative one means that the step gives out energy. Single points in PySCF, in a triple-zeta basis with diffuse functions (quadruple zeta for CCSD(T)), on ωB97X-D3(BJ) structures, with a shared spin–orbit shift and, unless the value is vertical, zero-point energy. A member may never have been made. Each ion has the lowest form that any start reached. Other isomers weren't searched for, and may lie lower. Thresholds of attachment aren't checked against measurements."], "members": [{"member": "e⁻ + SiHBr → SiBr + H⁻", "ωB97M-V": 2.35, "PBE0-D3(BJ)": 2.34, "r²SCAN-D4": 2.26, "B2GP-PLYP-D3(BJ)": 2.47, "CCSD(T)": 2.35}, {"member": "e⁻ + SiHClBr → SiClBr + H⁻", "ωB97M-V": 1.1, "PBE0-D3(BJ)": 1.49, "r²SCAN-D4": 1.53, "B2GP-PLYP-D3(BJ)": 1.49, "CCSD(T)": 1.28}, {"member": "e⁻ + SiHCl2Br → SiCl2Br + H⁻", "ωB97M-V": 3.1, "PBE0-D3(BJ)": 3.04, "r²SCAN-D4": 2.94, "B2GP-PLYP-D3(BJ)": 3.23, "CCSD(T)": 3.16}], "agreement": {"margin": 0.05, "all methods": {"on_each_member's_sign": {"agree": 3, "disagree": 0}, "on_each_pair's_order": {"agree": 3, "disagree": 0}}, "PBE0-D3(BJ) against ωB97M-V": {"on_each_member's_sign": {"agree": 3, "disagree": 0}, "on_each_pair's_order": {"agree": 3, "disagree": 0}, "mean_difference": 0.107, "mean_absolute_difference_as_percent_of_the_mean_size": 7.0, "mean_absolute_difference_in_changes_between_members_as_percent_of_their_mean_size": 22.5}, "r²SCAN-D4 against ωB97M-V": {"on_each_member's_sign": {"agree": 3, "disagree": 0}, "on_each_pair's_order": {"agree": 3, "disagree": 0}, "mean_difference": 0.06, "mean_absolute_difference_as_percent_of_the_mean_size": 10.4, "mean_absolute_difference_in_changes_between_members_as_percent_of_their_mean_size": 29.5}, "B2GP-PLYP-D3(BJ) against ωB97M-V": {"on_each_member's_sign": {"agree": 3, "disagree": 0}, "on_each_pair's_order": {"agree": 3, "disagree": 0}, "mean_difference": 0.213, "mean_absolute_difference_as_percent_of_the_mean_size": 9.8, "mean_absolute_difference_in_changes_between_members_as_percent_of_their_mean_size": 13.5}, "CCSD(T) against ωB97M-V": {"on_each_member's_sign": {"agree": 3, "disagree": 0}, "on_each_pair's_order": {"agree": 3, "disagree": 0}, "mean_difference": 0.08, "mean_absolute_difference_as_percent_of_the_mean_size": 3.7, "mean_absolute_difference_in_changes_between_members_as_percent_of_their_mean_size": 9.0}}}, {"quantity": "the threshold at 0 K of dissociative ionisation, in eV", "methods_and_checks": ["A threshold is the least energy that an electron has to bring for the parts at rest, with no barrier or resonance calculated, and a negative one means that the step gives out energy. Single points in PySCF, in a triple-zeta basis with diffuse functions (quadruple zeta for CCSD(T)), on ωB97X-D3(BJ) structures, with a shared spin–orbit shift and, unless the value is vertical, zero-point energy. A member may never have been made. Each ion has the lowest form that any start reached. Other isomers weren't searched for, and may lie lower. The check that follows covers only the members that are marked as within it. On 16 measured thresholds of dissociative ionisation (of halomethanes, three hydrides and three carbonyls), ωB97M-V is off by a mean of 0.25 eV (2.1%), which passes the limit of 3% that was set beforehand, as do its trends."], "members": [{"member": "e⁻ + SiHBr → SiBr⁺ + H + 2 e⁻", "ωB97M-V": 10.22, "PBE0-D3(BJ)": 10.31, "r²SCAN-D4": 10.36, "B2GP-PLYP-D3(BJ)": 10.21, "CCSD(T)": 10.34}, {"member": "e⁻ + SiHClBr → SiClBr⁺ + H + 2 e⁻", "ωB97M-V": 11.31, "PBE0-D3(BJ)": 11.34, "r²SCAN-D4": 11.37, "B2GP-PLYP-D3(BJ)": 11.31, "CCSD(T)": 11.43}, {"member": "e⁻ + SiHCl2Br → SiCl2Br⁺ + H + 2 e⁻", "ωB97M-V": 11.54, "PBE0-D3(BJ)": 11.48, "r²SCAN-D4": 11.5, "B2GP-PLYP-D3(BJ)": 11.48, "CCSD(T)": 11.62}], "agreement": {"margin": 0.05, "all methods": {"on_each_member's_sign": {"agree": 3, "disagree": 0}, "on_each_pair's_order": {"agree": 3, "disagree": 0}}, "PBE0-D3(BJ) against ωB97M-V": {"on_each_member's_sign": {"agree": 3, "disagree": 0}, "on_each_pair's_order": {"agree": 3, "disagree": 0}, "mean_difference": 0.02, "mean_absolute_difference_as_percent_of_the_mean_size": 0.5, "mean_absolute_difference_in_changes_between_members_as_percent_of_their_mean_size": 11.4}, "r²SCAN-D4 against ωB97M-V": {"on_each_member's_sign": {"agree": 3, "disagree": 0}, "on_each_pair's_order": {"agree": 3, "disagree": 0}, "mean_difference": 0.0533, "mean_absolute_difference_as_percent_of_the_mean_size": 0.7, "mean_absolute_difference_in_changes_between_members_as_percent_of_their_mean_size": 13.6}, "B2GP-PLYP-D3(BJ) against ωB97M-V": {"on_each_member's_sign": {"agree": 3, "disagree": 0}, "on_each_pair's_order": {"agree": 3, "disagree": 0}, "mean_difference": -0.0233, "mean_absolute_difference_as_percent_of_the_mean_size": 0.2, "mean_absolute_difference_in_changes_between_members_as_percent_of_their_mean_size": 4.5}, "CCSD(T) against ωB97M-V": {"on_each_member's_sign": {"agree": 3, "disagree": 0}, "on_each_pair's_order": {"agree": 3, "disagree": 0}, "mean_difference": 0.107, "mean_absolute_difference_as_percent_of_the_mean_size": 1.0, "mean_absolute_difference_in_changes_between_members_as_percent_of_their_mean_size": 3.0}}}, {"quantity": "the threshold at 0 K of dissociative attachment, with the electron on what remains, in eV", "methods_and_checks": ["A threshold is the least energy that an electron has to bring for the parts at rest, with no barrier or resonance calculated, and a negative one means that the step gives out energy. Single points in PySCF, in a triple-zeta basis with diffuse functions (quadruple zeta for CCSD(T)), on ωB97X-D3(BJ) structures, with a shared spin–orbit shift and, unless the value is vertical, zero-point energy. A member may never have been made. Each ion has the lowest form that any start reached. Other isomers weren't searched for, and may lie lower. Thresholds of attachment aren't checked against measurements."], "members": [{"member": "e⁻ + SiHBr → SiBr⁻ + H", "ωB97M-V": 1.88, "PBE0-D3(BJ)": 1.5, "r²SCAN-D4": 1.46, "B2GP-PLYP-D3(BJ)": 1.69, "CCSD(T)": 1.72}, {"member": "e⁻ + SiHClBr → SiClBr⁻ + H", "ωB97M-V": 0.65, "PBE0-D3(BJ)": 0.64, "r²SCAN-D4": 0.74, "B2GP-PLYP-D3(BJ)": 0.69, "CCSD(T)": 0.68}, {"member": "e⁻ + SiHCl2Br → SiCl2Br⁻ + H", "ωB97M-V": 0.77, "PBE0-D3(BJ)": 0.76, "r²SCAN-D4": 0.85, "B2GP-PLYP-D3(BJ)": 0.82, "CCSD(T)": 0.88}], "agreement": {"margin": 0.05, "all methods": {"on_each_member's_sign": {"agree": 3, "disagree": 0}, "on_each_pair's_order": {"agree": 3, "disagree": 0}}, "PBE0-D3(BJ) against ωB97M-V": {"on_each_member's_sign": {"agree": 3, "disagree": 0}, "on_each_pair's_order": {"agree": 3, "disagree": 0}, "mean_difference": -0.133, "mean_absolute_difference_as_percent_of_the_mean_size": 12.1, "mean_absolute_difference_in_changes_between_members_as_percent_of_their_mean_size": 30.1}, "r²SCAN-D4 against ωB97M-V": {"on_each_member's_sign": {"agree": 3, "disagree": 0}, "on_each_pair's_order": {"agree": 3, "disagree": 0}, "mean_difference": -0.0833, "mean_absolute_difference_as_percent_of_the_mean_size": 17.9, "mean_absolute_difference_in_changes_between_members_as_percent_of_their_mean_size": 41.5}, "B2GP-PLYP-D3(BJ) against ωB97M-V": {"on_each_member's_sign": {"agree": 3, "disagree": 0}, "on_each_pair's_order": {"agree": 3, "disagree": 0}, "mean_difference": -0.0333, "mean_absolute_difference_as_percent_of_the_mean_size": 8.5, "mean_absolute_difference_in_changes_between_members_as_percent_of_their_mean_size": 19.5}, "CCSD(T) against ωB97M-V": {"on_each_member's_sign": {"agree": 3, "disagree": 0}, "on_each_pair's_order": {"agree": 3, "disagree": 0}, "mean_difference": -0.00667, "mean_absolute_difference_as_percent_of_the_mean_size": 9.1, "mean_absolute_difference_in_changes_between_members_as_percent_of_their_mean_size": 22.0}}}]}